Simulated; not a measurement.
{"formula": "Zr3AsN", "space_group": "Cmcm", "property": "orbital make-up of the electronic states", "method": {"name": "r²SCAN, with Löwdin's projections of the states", "program": "our DFT code", "known_error": "In our tests on 61 crystals, our DFT code and VASP agreed within 0.05 eV on a centre and 1 point on a share nine times in ten, but another choice of orbitals often changes a share by 10 to 60% of itself, and typically moves a centre by 0.1 eV, or by 0.3 for an early metal's d and 0.7 for a metal's p."}, "notes": ["Our DFT code projects the states on free atoms' orbitals, made orthogonal by Löwdin's method, and our own script averages over energy, so counts and shares are approximate.", "A shell's centre is the mean energy of the middle 80% of its filled states, over all its element's atoms, and its marks are the means around their 10% and 90% points. Its count includes its share of the bonds, so a formally empty shell has one too.", "What a shell has below the lowest energy that is counted, as in the 2s bands of N, O and F, is left out, so its count can be short.", "Energies are from the Fermi level, and states are counted down to −12 eV, or −17 for As 4s. A shell may have gaps between its marks, so its centre is a mean and needn't be a level. Weight in a distant band can pull a mark far out, and the centre too.", "Densities of states are of both spins, and are converged to about 5%, except beside narrow peaks and in dips. Those at the Fermi level are averaged over about 0.1 eV, so beside a steep edge they take in its tail.", "The rest of the states lies in shells that aren't named, such as most elements' outer s, or in no orbital, as between the atoms. Most metals' empty p shells aren't projected on, so their neighbours' counts and shares take in part of that weight."], "values": {"filled_shells": {"Zr 4d": {"electrons_per_atom": 2.9, "centre_eV": -2.59, "lower_mark_eV": -5.6, "upper_mark_eV": -0.6}, "As 4s": {"electrons_per_atom": 1.5, "centre_eV": -12.15, "lower_mark_eV": -12.5, "upper_mark_eV": -10.4}, "As 4p": {"electrons_per_atom": 3.7, "centre_eV": -4.26, "lower_mark_eV": -5.8, "upper_mark_eV": -2.6}, "N 2p": {"electrons_per_atom": 4.1, "centre_eV": -5.01, "lower_mark_eV": -6.1, "upper_mark_eV": -3.8}}, "states_at_the_fermi_level_per_eV_per_atom": 0.31, "mean_states_per_eV_per_atom_in_ranges_from_the_fermi_level": {"−1.5 to 0 eV": 0.48, "−0.3 to 0 eV": 0.3, "0 to 0.3 eV": 0.43, "0 to 1.5 eV": 0.52}, "shares_at_the_fermi_level_percent": {"Zr 4d": 84, "As 4p": 5, "N 2p": 4, "As 4s": 1, "the rest": 7}, "states_at_the_fermi_level_per_eV_per_atom_of_its_element": {"Zr 4d": 0.43, "As 4s": 0.008, "As 4p": 0.074, "N 2p": 0.057}}, "structure": {"cell": {"a": 3.5, "b": 11.176, "c": 8.537}, "sites": [["Zr", "4c", 0, 0.0588, 0.25], ["Zr", "8f", 0, 0.3683, 0.0543], ["As", "4c", 0, 0.7457, 0.25], ["N", "4a", 0, 0, 0]], "relaxed_in": "r²SCAN", "starting_structure": "a calculated one from the Alexandria database"}, "ground_state": {"method": "r²SCAN", "program": "our DFT code", "energy_above_hull_meV_per_atom": 0, "magnetic_order": "none"}, "notes_on_the_results": {"notes": ["Within 1.5 eV of the Fermi level the density of states, per eV and atom and averaged over about 0.1 eV, is highest (0.75) at the upper end of that range. Within 1.5 eV of the Fermi level it is lowest (0.28) at −0.30 eV."]}, "run_times": {"this_property": ["Our DFT code, r²SCAN single point with density of states (10 atoms, 484 k-points, 3,200-point k-mesh for the density of states): 35 s on 16 vCPUs (AMD EPYC)."]}}